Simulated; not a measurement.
{"case": "As in place of Si at the interface of PtSi(110) on Si(111)", "method": "The results below are calculated by density functional theory, and not measured. Each follows the name of its functional. The learned potential PET-MAD relaxed 298 starting structures. From its lowest and displacements of the best, r²SCAN in our DFT code (PAW, 500 eV, Gaussian smearing of 0.1 eV) relaxed 34 to 0.02 eV/Å on a shifted 3×2 k-mesh, and gave the listed sites' values on 6×4. The slab has a dipole correction. Its two ends are held, at the distance that PET-MAD's relaxation or else the clean cell gave, unless r²SCAN's stress across it was over 0.3 GPa and so reset that. HSE06, also in our DFT code, ran on the whole cell at r²SCAN's structures. Its value is its difference from r²SCAN on 3×2, added to r²SCAN's. Taking that on 2×1 instead moves the energies and shifts that are given by up to 0.02 eV. For 1 of HSE06's sites our DFT code warned that a state with a gap or unpaired electrons might lie lower, which wasn't pursued. Band edges are the bulk crystal's in the same functional, placed in the cell by the potential at its atoms. For the lower density, only each region's lowest site, and any undistorted rival of a distorted one, were relaxed again by r²SCAN in a wider cell, with spin where they had it and values on 3×3. The meshes leave a change of under about 0.03 eV between the densities unresolved. A site has spin only where a moment is given. Nothing has spin–orbit coupling.", "check_against_measurements": "This method failed its check against measurements: r²SCAN missed 14 segregation and partition energies at silicides and germanides by 0.46 eV (root mean square), against 0.28 eV for guessing zero, though nearly all of those rest on one study each and about half weren't at equilibrium. Its shifts at the lowest site missed 22 measured changes in the effective barrier, mostly at unknown densities of dopant, by 0.26 eV, against 0.29 eV for guessing no change, and had the right sign for only 11 of the 15 that were 0.1 eV or more. No measurement tested the segregation energy from the semiconductor's interior, which site is lowest, the barriers themselves, or any value in HSE06 or at the lower density.", "numerical_checks": "In 24 cases at contacts, r²SCAN single points in VASP came within 0.08 eV of our DFT code's for one segregation energy each and any shift, and a finer k-mesh moved those by up to 0.04 eV. A longer search found no lower site for that energy but for a form of Se in Si that only a dense sheet can take. A slab thinner by a fifth moved four dopants' energies at one contact by up to 0.07 eV from the semiconductor's interior and 0.13 eV from the metal's.", "limits": "This is one ordered interface at 0 K, with one dopant atom in each cell. It has no steps, dislocations, vacancies, clusters or second phases, which can dominate a real sample, and nothing tests whether so much of the dopant would dissolve.", "interface": "Calculated figures here are r²SCAN's, unless another method is named. PtSi (MnP type, space group Pnma, with a = 5.61, b = 3.61 and c = 5.95 Å before straining) is laid with its (110) face on Si(111), and its [0 0 1] direction along the semiconductor's [1 0 −1]. The semiconductor has r²SCAN's own lattice, and the contact is strained to fit it, by −2.9% along that direction and −0.1% across it. That leaves it under a mean compression of 2.8 GPa, which a relaxed film lacks. That stress raises a dopant's energy inside the contact by about 0.09 eV for each 5 Å³ that it adds, and does the opposite for one that shrinks the crystal. This orientation was picked because it fits a small cell, and needn't be the one in which a real film grows. Inside the contact, atoms have relaxed 0.09 Å (root mean square) off the strained crystal's sites. The Si ends in a plane of 6 Si. The next plane has 6 Si, and the one over it 5 Pt. At the interface, 3 Si and 1 Pt lie off the contact's own sites, and are counted with it. The bonds from the semiconductor to the contact, up to 1.2 times the sum of the covalent radii, are 6 Si–Si of 2.29 to 2.46 Å. The contact lacks 1 Pt, whose site 3.7 Å over the boundary is empty. The slab has 29 Å of the semiconductor under 16 Å of the contact. The contact's far face is held on the strained crystal's sites, and is bare. Hydrogen closes every bond of the semiconductor's far face. The learned potential PET-MAD searched over where each crystal ends and how the two lie, with single atoms of Pt and Si added or removed, and r²SCAN relaxed 10 of its lowest structures. The lowest of those was taken. Short anneals with that potential then found no lower arrangement of the same atoms, and in r²SCAN another is only 0.17 eV higher. The search may have missed a lower structure, and kept only abrupt ones, so any mixing or further reaction of the two crystals is left out. The structure wasn't compared with a measured one.", "definitions": "The segregation energy is that of the cell with As on the lowest site found at the interface, less that with it on the lowest found in one side's interior, both in place of Si. It is negative where the dopant prefers the interface, which reaches from about 4.6 Å under the boundary to 3.6 Å over it. The boundary is the height at which Si, below, meets PtSi. The energies in sites count from that lowest site at the interface. Every cell is neutral and has one dopant, so in an interior too the dopants form a sheet. Its carriers can pass to the other side, 1 to 2 nm away, so that reference isn't a bulk crystal's at a set Fermi level. The shift is the doped cell's barrier for electrons less the clean cell's, from the electrostatic potential at the deep atoms of each side, so that it includes any band bending in the first 1 to 2 nm. The barrier for holes changes by as much the other way. A barrier lies between the Fermi level and a band edge of bulk Si, and is negative where the Fermi level is in that band. As was also tried in place of Pt or as an interstitial, with DFT only where the potential put that near the lowest. Sites that replace different atoms are compared at the chemical potentials that the crystals Si and PtSi set.", "warnings": ["Some of these results are doubtful; see the notes after them."], "dopant_density_in_1e14_per_cm2": 1.3, "segregation_energy_eV": {"from the interior of Si": {"r2SCAN": -0.46, "HSE06": -0.55}, "from the interior of PtSi": {"r2SCAN": -1.1, "HSE06": -1.14}}, "electron_barrier_shift_eV": {"r2SCAN": -0.36, "HSE06": -0.45}, "lowest_site_at_the_interface": {"relaxed_in": "r2SCAN", "place": "the first atomic layer of Si", "sort": "in place of Si", "height_over_the_boundary_A": -1.1, "neighbours": "4 Si at 2.40 to 2.46 Å", "replaces_atom": 128}, "partition_energy_eV": {"inside PtSi less inside Si": {"r2SCAN": 0.64, "HSE06": 0.59}}, "barriers_eV": {"r2SCAN": {"clean": {"for electrons": 0.39, "for holes": 0.38}, "doped": {"for electrons": 0.03, "for holes": 0.74}}, "HSE06": {"clean": {"for electrons": 0.56, "for holes": 0.59}, "doped": {"for electrons": 0.11, "for holes": 1.04}}}, "at_a_lower_density_in_r2SCAN": {"dopant_density_in_1e14_per_cm2": 0.65, "segregation_energy_eV": {"from the interior of Si": -0.46, "from the interior of PtSi": -1.17}, "electron_barrier_shift_eV": -0.21, "neighbours_at_the_interface": "4 Si at 2.40 to 2.45 Å"}, "sites": [{"relaxed_in": "r2SCAN", "place": "the interior of Si", "sort": "in place of Si", "height_over_the_boundary_A": -13.7, "neighbours": "4 Si at 2.43 Å", "replaces_atom": 64, "counts_as_the_interface": false, "energy_eV": {"r2SCAN": 0.46, "HSE06": 0.55}, "raises_the_upper_ends_levels_against_the_lowers_by_eV": {"r2SCAN": 0.43}}, {"relaxed_in": "r2SCAN", "place": "the sixth atomic layer of Si", "sort": "in place of Si", "height_over_the_boundary_A": -8.2, "neighbours": "4 Si at 2.42 to 2.43 Å", "replaces_atom": 78, "counts_as_the_interface": false, "energy_eV": {"r2SCAN": 0.4}, "raises_the_upper_ends_levels_against_the_lowers_by_eV": {"r2SCAN": 0.39}}, {"relaxed_in": "r2SCAN", "place": "the third atomic layer of Si", "sort": "in place of Si", "height_over_the_boundary_A": -4.3, "neighbours": "4 Si at 2.40 to 2.42 Å", "replaces_atom": 81, "counts_as_the_interface": true, "energy_eV": {"r2SCAN": 0.28, "HSE06": 0.3}, "electron_barrier_shift_eV": {"r2SCAN": -0.39, "HSE06": -0.55}}, {"relaxed_in": "r2SCAN", "place": "the second atomic layer of Si", "sort": "in place of Si", "height_over_the_boundary_A": -2.1, "neighbours": "4 Si at 2.38 to 2.45 Å", "replaces_atom": 121, "counts_as_the_interface": true, "energy_eV": {"r2SCAN": 0.09}, "electron_barrier_shift_eV": {"r2SCAN": -0.37}}, {"relaxed_in": "r2SCAN", "place": "the first atomic layer of Si", "sort": "in place of Si", "height_over_the_boundary_A": -1.2, "neighbours": "4 Si at 2.39 to 2.42 Å", "replaces_atom": 122, "counts_as_the_interface": true, "energy_eV": {"r2SCAN": 0.01}, "electron_barrier_shift_eV": {"r2SCAN": -0.36}}, {"relaxed_in": "r2SCAN", "place": "the first atomic layer of Si", "sort": "in place of Si", "height_over_the_boundary_A": -1.1, "neighbours": "4 Si at 2.40 to 2.46 Å", "replaces_atom": 128, "counts_as_the_interface": true, "energy_eV": {"r2SCAN": 0.0, "HSE06": 0.0}, "electron_barrier_shift_eV": {"r2SCAN": -0.36, "HSE06": -0.45}}, {"relaxed_in": "r2SCAN", "place": "the first atomic layer of Si", "sort": "in place of Si", "height_over_the_boundary_A": -1.1, "neighbours": "4 Si at 2.40 to 2.66 Å", "replaces_atom": 125, "counts_as_the_interface": true, "energy_eV": {"r2SCAN": 0.0, "HSE06": 0.03}, "electron_barrier_shift_eV": {"r2SCAN": -0.24, "HSE06": -0.28}}, {"relaxed_in": "r2SCAN", "place": "the interior of PtSi", "sort": "in place of Si", "height_over_the_boundary_A": 7.3, "neighbours": "6 Pt at 2.52 to 2.89 Å and 1 Si at 2.86 Å", "replaces_atom": 145, "counts_as_the_interface": false, "energy_eV": {"r2SCAN": 1.1, "HSE06": 1.14}}, {"relaxed_in": "r2SCAN", "place": "the interior of PtSi", "sort": "in place of Si", "height_over_the_boundary_A": 7.4, "neighbours": "6 Pt at 2.51 to 2.78 Å", "replaces_atom": 160, "counts_as_the_interface": false, "energy_eV": {"r2SCAN": 1.17}}], "change_in_an_electrons_potential_energy": {"about": "In r²SCAN, with the dopant on that lowest site: the median over the other atoms in slices of 4 Å, against the deep atoms of Si.", "height_over_the_boundary_A": [-30, -27, -23, -18, -14, -10, -6, -2, 2, 6, 10, 14, 16], "eV": [0.0, 0.0, 0.0, 0.0, -0.01, -0.02, -0.03, 0.01, 0.27, 0.34, 0.35, 0.36, 0.36]}, "structures": {"about": "Cartesian positions in Å, both relaxed in r²SCAN. The doped one has the lowest site at the interface, and began from PET-MAD's relaxed structure. Atoms count from 1.", "cell": [[0.0, 6.6678, 0.0], [-11.5489, 0.0, 0.0], [0.0, 0.0, 61.2814]], "boundary_z": 38.18, "held_atoms": [1, 2, 8, 9, 15, 16, 22, 23, 29, 30, 36, 37, 43, 44, 45, 46, 47, 48, 179, 180, 181, 182, 183, 184, 185, 203, 204, 205, 206, 207, 208, 209], "clean": ["Si -3.852 2.207 7.995", "Si -1.927 3.318 8.755", "Si -1.927 3.312 11.110", "Si -0.002 4.423 11.896", "Si -0.003 4.419 14.253", "Si -9.627 5.529 15.039", "Si -9.627 5.525 17.397", "Si -5.777 5.540 7.995", "Si -3.852 6.652 8.755", "Si -3.852 6.646 11.109", "Si -1.927 1.089 11.896", "Si -1.927 1.085 14.253", "Si -0.003 2.195 15.039", "Si -0.003 2.191 17.397", "Si -0.002 2.207 7.995", "Si -9.627 3.318 8.755", "Si -9.627 3.312 11.110", "Si -7.702 4.423 11.896", "Si -7.702 4.419 14.253", "Si -5.777 5.529 15.039", "Si -5.777 5.525 17.396", "Si -1.927 5.540 7.995", "Si -0.002 6.652 8.755", "Si -0.002 6.646 11.110", "Si -9.627 1.089 11.896", "Si -9.627 1.085 14.253", "Si -7.702 2.195 15.039", "Si -7.702 2.191 17.397", "Si -7.702 2.207 7.995", "Si -5.777 3.318 8.755", "Si -5.777 3.312 11.109", "Si -3.852 4.423 11.896", "Si -3.852 4.419 14.253", "Si -1.927 5.529 15.039", "Si -1.928 5.524 17.397", "Si -9.627 5.540 7.995", "Si -7.702 6.652 8.755", "Si -7.702 6.646 11.109", "Si -5.777 1.089 11.896", "Si -5.777 1.085 14.253", "Si -3.852 2.195 15.040", "Si -3.852 2.191 17.397", "H -3.852 2.207 6.500", "H -5.777 5.540 6.500", "H -0.002 2.207 6.500", "H -1.927 5.540 6.500", "H -7.702 2.207 6.500", "H -9.627 5.540 6.500", "Si -7.702 6.635 18.183", "Si -7.702 6.631 20.540", "Si -5.777 1.074 21.326", "Si -5.777 1.070 23.684", "Si -3.851 2.179 24.472", "Si -3.851 2.175 26.831", "Si -1.925 3.284 27.621", "Si -1.924 3.279 29.981", "Si 0.004 4.394 30.771", "Si -11.539 4.393 33.133", "Si -9.615 5.519 33.952", "Si -9.627 3.301 18.183", "Si -9.627 3.297 20.540", "Si -7.703 4.408 21.327", "Si -7.704 4.404 23.685", "Si -5.777 5.514 24.467", "Si -5.777 5.509 26.823", "Si -3.851 6.616 27.610", "Si -3.850 6.608 29.966", "Si -1.942 1.057 30.776", "Si -1.953 1.049 33.141", "Si 0.000 2.147 33.860", "Si -3.852 6.635 18.182", "Si -3.853 6.630 20.540", "Si -1.928 1.072 21.326", "Si -1.929 1.067 23.684", "Si -0.005 2.177 24.469", "Si -0.006 2.171 26.826", "Si -9.632 3.282 27.608", "Si -9.634 3.276 29.962", "Si -7.717 4.388 30.742", "Si -7.726 4.386 33.095", "Si -5.800 5.490 33.830", "Si -5.777 3.302 18.183", "Si -5.777 3.298 20.541", "Si -3.852 4.407 21.327", "Si -3.851 4.403 23.685", "Si -1.926 5.512 24.473", "Si -1.924 5.507 26.831", "Si -0.005 6.621 27.628", "Si -0.005 6.619 29.991", "Si -9.616 1.056 30.761", "Si -9.601 1.056 33.121", "Si -7.660 2.169 33.891", "Si -0.003 6.635 18.183", "Si -0.003 6.630 20.540", "Si -9.628 1.073 21.326", "Si -9.628 1.068 23.683", "Si -7.704 2.179 24.467", "Si -7.705 2.174 26.823", "Si -5.781 3.285 27.606", "Si -5.785 3.281 29.960", "Si -3.858 4.380 30.748", "Si -3.864 4.368 33.101", "Si -1.943 5.473 33.883", "Si -1.927 3.301 18.183", "Si -1.927 3.296 20.541", "Si -0.003 4.407 21.327", "Si -0.002 4.402 23.685", "Si -9.629 5.514 24.474", "Si -9.629 5.510 26.834", "Si -7.700 6.620 27.612", "Si -7.696 6.616 29.969", "Si -5.766 1.061 30.747", "Si -5.752 1.060 33.101", "Si -3.867 2.178 33.982", "Si -9.608 5.521 36.344", "Si -7.639 -0.007 37.115", "Si -6.951 -0.052 39.418", "Si -0.013 2.095 36.195", "Si -9.594 3.217 36.851", "Si -9.608 3.187 39.135", "Si -5.817 5.487 36.163", "Si -3.903 6.565 36.942", "Si -4.335 6.084 39.184", "Si -7.605 2.176 36.253", "Si -5.792 3.370 37.217", "Si -5.982 4.201 39.527", "Si -1.959 5.430 36.228", "Si -0.075 6.554 37.040", "Si -0.489 6.509 39.362", "Si -3.883 2.185 36.387", "Si -1.878 3.214 37.075", "Si -1.465 3.092 39.383", "Pt -2.300 5.265 40.411", "Pt -11.103 1.701 40.481", "Pt -11.180 4.496 40.274", "Pt -1.723 0.755 42.190", "Si -10.027 6.392 41.382", "Si -0.925 4.777 42.452", "Si -3.075 2.366 40.935", "Pt -2.536 3.163 43.430", "Pt -11.073 6.275 43.600", "Pt -10.482 2.125 44.845", "Pt -1.793 5.397 45.136", "Si -9.821 4.526 44.544", "Si -1.192 2.918 45.481", "Si -3.062 0.546 44.104", "Si -0.095 2.467 42.759", "Pt -8.281 4.800 40.372", "Pt -5.227 1.336 40.470", "Pt -4.718 3.984 41.656", "Pt -7.609 0.552 41.910", "Si -3.901 6.458 41.647", "Si -6.941 4.788 42.402", "Si -8.968 2.427 41.285", "Pt -8.206 3.086 43.467", "Pt -5.358 6.225 43.523", "Pt -4.724 2.067 44.913", "Pt -7.555 5.384 45.150", "Si -4.067 4.538 44.557", "Si -6.956 2.919 45.561", "Si -8.841 0.473 44.016", "Si -5.951 2.148 42.805", "Pt -2.478 1.158 46.547", "Pt -11.125 4.328 46.629", "Pt -10.481 0.140 48.031", "Pt -1.800 3.454 48.199", "Si -9.838 2.607 47.628", "Si -1.174 0.973 48.625", "Si -3.079 5.241 47.151", "Si -0.178 0.328 45.985", "Pt -2.472 5.855 49.625", "Pt -11.104 2.452 49.676", "Pt -10.495 4.821 51.179", "Pt -1.780 1.503 51.172", "Si -9.821 0.681 50.695", "Si -1.231 5.729 51.818", "Si -3.085 3.313 50.243", "Si -0.193 5.005 49.117", "Pt -2.461 3.920 52.719", "Pt -11.122 0.528 52.673", "Pt -10.461 2.881 54.221", "Pt -1.799 6.273 54.267", "Si -9.849 5.413 53.706", "Si -1.187 3.741 54.781", "Si -3.072 1.388 53.234", "Si -0.204 3.002 52.306", "Pt -8.269 1.156 46.547", "Pt -5.337 4.373 46.639", "Pt -4.711 0.131 48.035", "Pt -7.574 3.476 48.182", "Si -4.054 2.616 47.614", "Si -6.973 0.978 48.618", "Si -8.885 5.240 47.133", "Si -5.983 0.302 45.994", "Pt -8.251 5.853 49.632", "Pt -5.331 2.438 49.654", "Pt -4.718 4.812 51.173", "Pt -7.555 1.508 51.166", "Si -4.046 0.677 50.688", "Si -7.005 5.729 51.817", "Si -8.861 3.320 50.239", "Si -5.976 5.006 49.134", "Pt -8.235 3.920 52.719", "Pt -5.348 0.528 52.673", "Pt -4.686 2.881 54.221", "Pt -7.574 6.273 54.267", "Si -4.074 5.413 53.706", "Si -6.962 3.741 54.781", "Si -8.847 1.388 53.234", "Si -5.978 3.001 52.304"], "doped": ["Si -3.852 2.207 7.967", "Si -1.927 3.318 8.727", "Si -1.927 3.313 11.081", "Si -0.003 4.423 11.868", "Si -0.003 4.418 14.224", "Si -9.627 5.529 15.010", "Si -9.627 5.524 17.367", "Si -5.777 5.540 7.967", "Si -3.852 6.652 8.727", "Si -3.852 6.646 11.081", "Si -1.927 1.089 11.868", "Si -1.928 1.084 14.224", "Si -0.003 2.195 15.010", "Si -0.003 2.190 17.367", "Si -0.002 2.207 7.967", "Si -9.626 3.318 8.727", "Si -9.627 3.312 11.081", "Si -7.702 4.423 11.868", "Si -7.702 4.418 14.224", "Si -5.777 5.529 15.009", "Si -5.778 5.524 17.366", "Si -1.927 5.540 7.967", "Si -0.002 6.652 8.727", "Si -0.003 6.646 11.081", "Si -9.627 1.089 11.868", "Si -9.627 1.084 14.224", "Si -7.702 2.195 15.010", "Si -7.702 2.190 17.367", "Si -7.702 2.207 7.967", "Si -5.777 3.318 8.727", "Si -5.777 3.313 11.081", "Si -3.852 4.423 11.868", "Si -3.852 4.418 14.224", "Si -1.928 5.528 15.010", "Si -1.928 5.524 17.367", "Si -9.626 5.540 7.967", "Si -7.702 6.652 8.727", "Si -7.702 6.646 11.081", "Si -5.777 1.089 11.868", "Si -5.777 1.085 14.224", "Si -3.853 2.195 15.010", "Si -3.853 2.190 17.367", "H -3.852 2.207 6.472", "H -5.777 5.540 6.472", "H -0.002 2.207 6.472", "H -1.927 5.540 6.472", "H -7.701 2.207 6.472", "H -9.626 5.540 6.472", "Si -7.702 6.635 18.152", "Si -7.703 6.630 20.509", "Si -5.777 1.073 21.295", "Si -5.777 1.070 23.651", "Si -3.852 2.179 24.440", "Si -3.852 2.174 26.798", "Si -1.926 3.283 27.587", "Si -1.927 3.278 29.948", "Si 0.002 4.392 30.735", "Si -11.541 4.389 33.098", "Si -9.614 5.519 33.896", "Si -9.627 3.300 18.152", "Si -9.628 3.296 20.509", "Si -7.704 4.407 21.295", "Si -7.704 4.404 23.653", "Si -5.778 5.513 24.434", "Si -5.777 5.509 26.790", "Si -3.851 6.615 27.577", "Si -3.853 6.608 29.932", "Si -1.945 1.055 30.741", "Si -1.964 1.051 33.106", "Si -0.004 2.137 33.814", "Si -3.853 6.634 18.152", "Si -3.853 6.630 20.509", "Si -1.929 1.072 21.295", "Si -1.929 1.066 23.652", "Si -0.005 2.176 24.437", "Si -0.007 2.171 26.793", "Si -9.633 3.283 27.573", "Si -9.634 3.277 29.927", "Si -7.716 4.389 30.704", "Si -7.717 4.385 33.055", "Si -5.800 5.498 33.803", "Si -5.778 3.301 18.153", "Si -5.778 3.297 20.510", "Si -3.852 4.406 21.296", "Si -3.852 4.402 23.653", "Si -1.926 5.511 24.440", "Si -1.926 5.506 26.798", "Si -0.006 6.620 27.594", "Si -0.007 6.619 29.958", "Si -9.617 1.057 30.722", "Si -9.597 1.060 33.080", "Si -7.660 2.172 33.859", "Si -0.003 6.634 18.152", "Si -0.004 6.629 20.509", "Si -9.628 1.072 21.294", "Si -9.629 1.068 23.651", "Si -7.704 2.179 24.435", "Si -7.705 2.175 26.791", "Si -5.780 3.286 27.574", "Si -5.782 3.282 29.928", "Si -3.857 4.382 30.720", "Si -3.867 4.369 33.077", "Si -1.939 5.477 33.851", "Si -1.928 3.300 18.153", "Si -1.928 3.296 20.510", "Si -0.003 4.406 21.296", "Si -0.003 4.401 23.653", "Si -9.629 5.514 24.442", "Si -9.630 5.511 26.801", "Si -7.700 6.621 27.578", "Si -7.695 6.617 29.934", "Si -5.765 1.063 30.714", "Si -5.753 1.063 33.067", "Si -3.871 2.181 33.961", "Si -9.558 5.497 36.275", "Si -7.635 0.009 37.110", "Si -6.960 -0.050 39.409", "Si -0.024 2.141 36.147", "Si -9.591 3.205 36.851", "Si -9.624 3.193 39.133", "Si -5.822 5.489 36.133", "Si -3.920 6.577 36.951", "Si -4.359 6.068 39.184", "Si -7.604 2.182 36.215", "Si -5.802 3.381 37.202", "Si -5.985 4.180 39.511", "Si -1.998 5.412 36.196", "As -0.065 6.554 37.037", "Si -0.527 6.542 39.456", "Si -3.894 2.194 36.364", "Si -1.888 3.206 37.093", "Si -1.470 3.094 39.400", "Pt -2.324 5.274 40.386", "Pt -11.075 1.721 40.471", "Pt -11.189 4.515 40.267", "Pt -1.716 0.759 42.185", "Si -10.003 6.395 41.393", "Si -0.928 4.791 42.451", "Si -3.084 2.357 40.936", "Pt -2.535 3.170 43.424", "Pt -11.070 6.287 43.600", "Pt -10.488 2.137 44.834", "Pt -1.793 5.401 45.131", "Si -9.825 4.541 44.555", "Si -1.192 2.927 45.485", "Si -3.062 0.559 44.106", "Si -0.099 2.474 42.754", "Pt -8.261 4.770 40.337", "Pt -5.231 1.333 40.451", "Pt -4.718 3.986 41.638", "Pt -7.606 0.538 41.884", "Si -3.902 6.473 41.649", "Si -6.942 4.783 42.408", "Si -8.931 2.447 41.293", "Pt -8.211 3.101 43.490", "Pt -5.353 6.226 43.517", "Pt -4.727 2.082 44.902", "Pt -7.553 5.401 45.150", "Si -4.070 4.542 44.560", "Si -6.953 2.931 45.571", "Si -8.834 0.489 44.008", "Si -5.964 2.159 42.798", "Pt -2.481 1.167 46.540", "Pt -11.126 4.329 46.639", "Pt -10.483 0.146 48.021", "Pt -1.798 3.454 48.207", "Si -9.839 2.608 47.635", "Si -1.174 0.979 48.620", "Si -3.072 5.247 47.152", "Si -0.179 0.338 45.980", "Pt -2.472 5.858 49.620", "Pt -11.103 2.450 49.685", "Pt -10.494 4.823 51.179", "Pt -1.780 1.502 51.172", "Si -9.820 0.679 50.695", "Si -1.232 5.731 51.819", "Si -3.086 3.313 50.248", "Si -0.191 5.011 49.118", "Pt -2.461 3.920 52.719", "Pt -11.122 0.528 52.674", "Pt -10.461 2.881 54.221", "Pt -1.799 6.273 54.267", "Si -9.849 5.413 53.706", "Si -1.187 3.741 54.781", "Si -3.072 1.388 53.234", "Si -0.203 3.003 52.305", "Pt -8.268 1.165 46.544", "Pt -5.332 4.378 46.649", "Pt -4.710 0.138 48.032", "Pt -7.574 3.479 48.184", "Si -4.052 2.619 47.620", "Si -6.975 0.982 48.618", "Si -8.882 5.248 47.134", "Si -5.977 0.312 45.990", "Pt -8.252 5.856 49.627", "Pt -5.333 2.438 49.658", "Pt -4.718 4.813 51.171", "Pt -7.554 1.507 51.167", "Si -4.045 0.678 50.689", "Si -7.007 5.731 51.817", "Si -8.861 3.321 50.242", "Si -5.975 5.011 49.133", "Pt -8.235 3.920 52.719", "Pt -5.348 0.528 52.674", "Pt -4.686 2.881 54.221", "Pt -7.573 6.273 54.267", "Si -4.074 5.413 53.706", "Si -6.962 3.741 54.781", "Si -8.847 1.388 53.234", "Si -5.977 3.001 52.304"]}, "notes_on_the_results": {"warnings": ["In r²SCAN a site in the first atomic layer of Si is only 0.00 eV over the interface's lowest and gives a shift of −0.24 eV, so the shift hangs on which is taken.", "In r²SCAN the Fermi level of the doped cell lies at or past a band edge of Si. Carriers then limit the shift, which depends on the method's gap and the slab's thickness."]}, "run_times": ["r²SCAN relaxation in our DFT code, 36 runs (210 to 211 atoms): 297 to 829 s each on 16 vCPUs (AMD EPYC, Intel Xeon).", "search of the dopant's sites with the learned potential PET-MAD (210 atoms): 1,144 s on 16 vCPUs (AMD EPYC).", "r²SCAN single point in our DFT code, 27 runs (2 to 210 atoms): 3 to 936 s each on 16 vCPUs (AMD EPYC).", "HSE06 single point in our DFT code, 6 runs (210 atoms): 307 to 457 s each on 32 vCPUs (AMD EPYC).", "HSE06 single point in our DFT code, 6 runs (210 atoms): 205 to 297 s each on 16 vCPUs (AMD EPYC).", "r²SCAN relaxation in our DFT code, 4 runs (420 atoms): 628 to 776 s each on 32 vCPUs (AMD EPYC).", "r²SCAN single point in our DFT code, 4 runs (420 atoms): 412 to 745 s each on 32 vCPUs (AMD EPYC).", "r²SCAN band edges of a bulk crystal in our DFT code, 2 runs (2 atoms): 5 s each on 16 vCPUs (AMD EPYC).", "HSE06 band edges of a bulk crystal in our DFT code (2 atoms): 7 s on 16 vCPUs (AMD EPYC)."]}